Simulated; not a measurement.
{"formula": "CaMoO4", "space_group": "I4_1/a", "property": "the gap and the moments in a hybrid functional", "method": {"name": "a hybrid functional, starting from the crystal as relaxed in r²SCAN", "program": "dft", "settings": {"hybrid": "B3LYP"}, "run_in": "B3LYP", "as_run": ["The DFT code calculated the crystal as relaxed in r²SCAN, with no atom moved, in B3LYP, which has 20% exact exchange at every range, with parameters fitted to molecules."], "in_general": "Bands and any moments are made self-consistent in the hybrid from the ground state's magnetic order, with atoms held and without spin–orbit coupling. The less a crystal screens, the more exact exchange it needs. In our tests against 125 nonmagnetic solids' measured gaps, HSE06 was mostly nearer where PBE0 gave under 5 eV, which averaged 0.5 too wide. PBE0 was nearer above. Beyond 6.5 eV both fell short. The DFT code gives the levels and the moments, and our own scripts find the band edges among them."}, "notes": ["The DFT code calculated the crystal as relaxed in r²SCAN, with no atom moved, in B3LYP, which has 20% exact exchange at every range, with parameters fitted to molecules."], "values": {"band_gap_by_B3LYP_in_eV": 5.21}, "structure": {"origin_choice": 2, "cell": {"a": 5.226, "c": 11.383}, "sites": [["Ca", "4a", 0, 0.25, 0.125], ["Mo", "4b", 0, 0.25, 0.625], ["O", "16f", 0.1506, 0.0075, 0.7097]], "relaxed_in": "r²SCAN", "starting_structure": "a measured one from the Crystallography Open Database"}, "notes_on_the_results": {"notes": ["Band gap (B3LYP): 5.21 eV, direct, at Γ. r²SCAN's own gap is 3.80 eV, and direct."]}, "run_times": {"this_calculation": ["B3LYP single point with band energies (12 atoms, 32 k-points, bands at 2 k-points): 12 s on 16 vCPUs (AMD EPYC)."]}}